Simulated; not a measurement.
{"formula": "ScAu2", "space_group": "I4/mmm", "property": "surface energy and work function", "of": {"face": "(1 1 0)", "termination": "ScAu2, with ScAu2 at 2.50 Å beneath it as cut"}, "method": {"name": "r²SCAN on a slab", "program": "dft", "known_error": "In our r²SCAN tests, work functions were 0.2 eV too low on average and up to 0.7 (37 faces of 16 crystals), and five elements' mean surface energies within 21% of measurement; compounds' are untested."}, "notes": ["The surface stress is rough: in our test on one face of a metal, it went from 0.8 to 1.9 N/m with the mesh and the thickness.", "The cut breaks 18.2 Sc–Au (2.88 Å), 9.1 Au–Au (2.93 Å) and 9.1 Sc–Sc (3.54 Å) bonds per nm², for the two new faces together.", "The slab is bare and stoichiometric. A learned potential (PET-OMat) chose its cut and starting positions, from which r²SCAN relaxed it. A reconstruction may have been missed, and no other thickness was tried.", "The values leave out spin–orbit coupling."], "values": {"surface_energy_J_per_m2": 1.2, "work_function_eV": 4.25, "tensile_surface_stress_averaged_over_directions_N_per_m": 1.8, "outer_atoms_move_out_from_slab_middle_A": {"Sc": -0.01, "Au": -0.03}}, "structure": {"cell": {"a": 3.542, "c": 8.757}, "sites": [["Sc", "2a", 0, 0, 0], ["Au", "4e", 0, 0, 0.3368]], "relaxed_in": "r²SCAN", "starting_structure": "a calculated one from the Materials Project", "slab": {"atoms": 18, "thickness_A": 15.0, "surface_cell": {"a": 5.01, "b": 5.04, "gamma": 119.8}}}, "ground_state": {"method": "r²SCAN", "program": "dft", "energy_above_hull_meV_per_atom": 0, "magnetic_order": "none"}, "run_times": {"this_property": ["The learned potential PET-OMat, first guess at the structure, which DFT may not use (3 atoms): 12 s on 4 vCPUs (AMD EPYC).", "The learned potential PET-OMat, screening and relaxations of candidate slabs, 3 runs (at most 112 atoms): from 31 s (1 face) to 71 s (12 faces) on 16 vCPUs (AMD EPYC), summing to 2.3 min.", "r²SCAN relaxation in a fixed cell, 5 runs (cell with vacuum): from 10 s (12 atoms, 121 k-points, 4 steps) to 2.4 min (30 atoms, 48 k-points, 6 steps) on 16 vCPUs (AMD EPYC), summing to 3.8 min.", "r²SCAN single point, 5 runs: from 17 s (18 atoms, 121 k-points, cell with vacuum) to 1.9 min (30 atoms, 88 k-points, cell with vacuum) on 16 vCPUs (AMD EPYC), summing to 3.8 min.", "r²SCAN single point, 4 runs: from 20 s (3 atoms, 3,146 k-points) to 32 s (3 atoms, 5,120 k-points) on 4 vCPUs (AMD EPYC), summing to 1.8 min.", "Together these used 2.8 vCPU-hours.", "These runs were for 5 cuts of its faces together."]}}